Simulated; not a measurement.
{"formula": "CsHSi2O5", "space_group": "Pnma", "property": "electronic permittivity and Born charges", "method": {"name": "HSE06 perturbation theory, with the ions held, on the structure from r²SCAN", "program": "dft", "known_error": "In our tests of HSE06 on 19 crystals without moments, the electronic permittivity was typically 2% from the measured one, and at worst 35% too low, but no tested crystal was molecular or hydrogen-bonded."}, "notes": ["The indices and the reflectance, at normal incidence, hold well below the gap and above the vibrations, and the polarisability is by Clausius and Mossotti's relation. A single permittivity is a mean over directions, and the single index and the reflectance follow from the mean electronic permittivity. The principal indices are listed lowest first, and the birefringence is their spread.", "Tensors have x along a and y in the plane of a and b, and a Born tensor is that of the atom at its site's listed position, with a row for each direction of the field. An element's sites are numbered in the structure's order.", "The remaining notes are on the crystal's structure and ground state.", "The gap in r²SCAN is typically 20 to 30% too narrow, by our tests."], "caution": "Some of these results are doubtful; see the notes after them.", "values": {"electronic_permittivity": 2.3, "refractive_index": 1.52, "principal_refractive_indices": [1.501, 1.512, 1.534], "birefringence": 0.033, "reflectance_below_the_gap": 0.042, "electronic_polarisability_Å3_per_formula_unit": 10.2, "electronic_permittivity_tensor": [[2.29, 0, 0], [0, 2.25, 0], [0, 0, 2.35]], "born_charges_e": [{"site": "Cs", "mean": 1.31, "tensor": [[1.41, 0, 0.08], [0, 1.43, 0], [0.08, 0, 1.1]]}, {"site": "H", "mean": 1.07, "tensor": [[0.56, 0.07, 0.68], [-0.1, 0.27, -0.1], [0.91, 0.36, 2.37]]}, {"site": "Si", "mean": 3.18, "tensor": [[3.23, 0.04, 0.18], [0, 3.06, 0.15], [-0.27, 0.21, 3.25]]}, {"site": "O1", "mean": -1.73, "tensor": [[-1.13, 0, -0.02], [0, -2.82, 0], [-0.1, 0, -1.24]]}, {"site": "O2", "mean": -1.77, "tensor": [[-1.37, -0.1, -0.25], [-0.06, -1.35, 0.42], [-0.24, 0.21, -2.58]]}, {"site": "O3", "mean": -1.74, "tensor": [[-2.28, -0.04, -0.79], [-0.05, -1.15, 0.13], [-0.73, 0.11, -1.78]]}]}, "structure": {"cell": {"a": 4.984, "b": 8.84, "c": 12.866}, "sites": [["Cs", "4c", 0.0721, 0.25, 0.4436], ["H", "4a", 0, 0, 0], ["Si", "8d", 0.027, 0.5701, 0.1818], ["O", "4c", 0.4508, 0.25, 0.6556], ["O", "8d", 0.1036, 0.027, 0.0822], ["O", "8d", 0.221, 0.532, 0.2808]], "relaxed_in": "r²SCAN", "starting_structure": "a calculated one from the Materials Project"}, "ground_state": {"method": "r²SCAN", "program": "dft", "energy_above_hull_meV_per_atom": 0, "magnetic_order": "none"}, "notes_on_the_results": {"notes": ["The structure's stability wasn't tested in HSE06. In r²SCAN a vibration at Γ is imaginary, at 555i cm⁻¹."]}, "run_times": {"this_property": ["HSE06 single point (36 atoms, 6 k-points): 12 s on 16 vCPUs (AMD EPYC).", "HSE06 DFPT permittivity and Born charges with their ground state (36 atoms, 6 k-points, further k-points of its own for the field's response): 99 s on 16 vCPUs (AMD EPYC).", "Together these used 30 vCPU-minutes."]}}